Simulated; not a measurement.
{"formula": "Sc2(TeO3)3", "space_group": "P2_1/c", "property": "spin–orbit splittings at the band edges", "method": {"name": "r²SCAN with spin–orbit coupling", "program": "dft", "known_error": "In our tests on 11 semiconductors with no atom heavier than tellurium, r²SCAN's split-off energies were typically 5% under the measured ones (in Carrier and Wei, arXiv:cond-mat/0403409), while its gaps are usually too narrow, and its spin splittings have had only one test against measurement (Sakano et al., arXiv:1205.3005)."}, "notes": ["The bands, and so the gap, were made self-consistent with spin–orbit coupling, with no atom moved.", "The crystal has an inversion, which with time reversal keeps every level twofold, so no band's spins are split.", "Coordinates of k are in the reciprocal axes of the conventional cell.", "The remaining notes are on the crystal's structure and ground state.", "A real form can lie above another if it is made at high pressure or temperature. DFT can also misrank two forms, as r²SCAN puts rutile above anatase, and hcp Co above bcc.", "The gap in r²SCAN is typically 20 to 30% too narrow, by our tests."], "caution": "The crystal's structure or ground state is in some doubt; see the notes after the results.", "structure": {"cell": {"a": 5.261, "b": 24.396, "c": 7.401, "beta": 116.54}, "sites": [["Sc", "4e", 0.1213, 0.16, 0.129], ["Sc", "4e", 0.1653, 0.0291, 0.3643], ["Te", "4e", 0.2211, 0.6164, 0.0203], ["Te", "4e", 0.4445, 0.5642, 0.6024], ["Te", "4e", 0.5088, 0.2235, 0.8397], ["O", "4e", 0.0405, 0.5468, 0.9462], ["O", "4e", 0.0584, 0.619, 0.1994], ["O", "4e", 0.1423, 0.7257, 0.4302], ["O", "4e", 0.1855, 0.6158, 0.6121], ["O", "4e", 0.1889, 0.5165, 0.4083], ["O", "4e", 0.3053, 0.184, 0.9486], ["O", "4e", 0.4162, 0.0908, 0.2916], ["O", "4e", 0.421, 0.2034, 0.3708], ["O", "4e", 0.4651, 0.5277, 0.8363]], "relaxed_in": "r²SCAN", "starting_structure": "a measured one from the Crystallography Open Database"}, "values": {"r²SCAN_gap_without_the_coupling_eV": 3.79, "r²SCAN_gap_with_the_coupling_eV": 3.74, "valence_top_at": "near k = (0.25, 0, 0.23)", "conduction_bottom_at": "zone-boundary point k = (0.5, 0.5, −0.5)", "valence_spin_splitting_meV": 0, "valence_spin_splitting_coefficient_α_eV_Å": 0, "conduction_spin_splitting_meV": 0, "conduction_spin_splitting_coefficient_α_eV_Å": 0}, "ground_state": {"method": "r²SCAN", "program": "dft", "energy_above_hull_meV_per_atom": 7, "magnetic_order": "none"}, "notes_on_the_results": {"notes": ["Without the coupling, neither edge is a threefold level that lies clear of the other bands, so no split-off energy is given.", "The remaining notes are on the crystal's structure and ground state.", "The crystal lies 7 meV per atom above another structure of this formula, one built by analogy with a form of In₂Te₃O₉, in space group Pnma."]}, "run_times": {"this_property": ["r²SCAN+SOC single point with band energies (56 atoms, 15 k-points, with a search for the band edges): 2.6 h on 16 vCPUs (AMD EPYC)."]}}